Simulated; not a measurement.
{"formula": "Tb3GaO6", "space_group": "Cmc2_1", "property": "Bader charges", "method": {"name": "r²SCAN, with Bader's analysis of the density", "program": "our DFT code", "known_error": "In our tests on ten compounds of lanthanides with 4f in the core, our DFT code's charge on the lanthanide was 0.03 to 0.08 e higher than VASP's, and no other element's differed by more."}, "notes": ["A Bader charge is not an oxidation state: in a salt it's usually smaller, and in an alloy it also counts how the atoms share the space.", "Our own script averages the atoms' charges, and gives any maximum of the density on a bond between two like atoms of a non-metal or metalloid to those atoms.", "The remaining notes are on the crystal's structure and ground state.", "Tb is calculated as trivalent, with its 4f electrons held in the core, so their moment and levels are left out. Its PAW file is pslibrary's, regenerated with an added f projector that was set by agreement with VASP.", "Tb's filled 4f level can really lie above the anions' bands, and narrow the gap greatly.", "The gap in r²SCAN is usually too narrow, unless a real 4f level lies inside it."], "structure": {"cell": {"a": 8.885, "b": 11.135, "c": 5.429}, "sites": [["Tb", "4a", 0, 0.1026, 0], ["Tb", "8b", 0.1929, 0.3946, 0.0473], ["Ga", "4a", 0, 0.3071, 0.5786], ["O", "4a", 0, 0.2841, 0.2439], ["O", "4a", 0, 0.4606, 0.7187], ["O", "8b", 0.1573, 0.237, 0.7549], ["O", "8b", 0.1601, 0.0158, 0.2747]], "relaxed_in": "r²SCAN", "starting_structure": "a measured one from the Crystallography Open Database"}, "values": {"mean_charges_e": {"Tb": 2.19, "Ga": 1.85, "O": -1.4}, "mean_basin_volumes_Å3": {"Tb": 13.8, "Ga": 9.3, "O": 13.9}}, "ground_state": {"method": "r²SCAN", "program": "our DFT code", "energy_above_hull_meV_per_atom": 0, "magnetic_order_without_4f_moments": "none"}, "run_times": {"this_property": ["Our DFT code, r²SCAN single point with Bader charges (20 atoms, 180 k-points): 52 s on 4 vCPUs (AMD EPYC)."]}}